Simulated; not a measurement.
{"reaction": "Ta(NMe2)2 → Ta(NMe2) + NMe2", "what": "Loss of NMe2 from bis(dimethylamido)tantalum as a radical, in the gas", "ligands": {"NMe2": "dimethylamido"}, "about": "Each species is calculated as one uncharged molecule in vacuum, in its lowest form found, whatever its form in a real solid, liquid or vapour. Molecules are chosen to fill series, and some have never been made.", "series": ["Loss of NMe2 from M(NMe2)2 as a radical, in the gas", "Loss of X from TaX2 as a radical, in the gas", "Loss of NMe2 from Ta(NMe2)ₙ as a radical, in the gas"], "method": {"program": "The DFT code, in Gaussian basis sets, with all electrons and scalar relativity (X2C).", "structures": "Shapes, conformers and spins were searched with the learned potential OrbMol-v2. The lowest few of each spin were then relaxed in PBE0-D3(BJ), which also gave the harmonic vibrations. That used x2c-TZVPPall on C and H, and the energies' basis on other atoms.", "energies": "Single points on those structures, each with a search for lower electronic states, in x2c-TZVPPall (quadruple zeta from K on) with added diffuse functions, and with no counterpoise correction. Open shells are unrestricted, and so is a singlet where that lowers it. Each species has the spin that is lowest in ωB97M-V, which is the main method. ωB97M(2) is a double hybrid. Its second-order term can fail badly for a partly filled d shell, above all in the first row.", "CCSD(T)": "On restricted Hartree–Fock orbitals, in x2c-TZVPPall, plus MP2's change on going to x2c-QZVPPall with added diffuse functions. Hf to Hg instead have cc-pwCVTZ-PP and cc-pwCVQZ-PP, with core potentials. The valence is correlated, with any shells just under it, and the rest is frozen. It isn't extrapolated to a complete basis. Where CCSD(T)'s reference wasn't Hartree–Fock's lowest determinant, both runs of MP2 kept that reference, by maximum overlap. ", "thermal_terms": "An ideal gas at 1 bar, of rigid rotors with PBE0-D3(BJ)'s unscaled harmonic vibrations. The entropy of modes under about 100 cm⁻¹ is damped by Grimme's formula. Only one conformer counts, so entropies and free energies of floppy molecules are rough. All the methods share these terms, and the spin–orbit shift.", "charges_and_bond_orders": "Intrinsic charges and spin populations come from the DFT code's own form of intrinsic atomic orbitals, and bond orders are Wiberg–Mayer indices in similar orbitals.", "spin_orbit_coupling": "Its shift is that of self-consistent two-component PBE0, in a triple-zeta basis with spin–orbit core potentials on heavy atoms. A light degenerate radical has its first-order lowering instead, and a free F, Cl or Br atom has its hydride's shift plus that lowering (an atom's from the DFT code's built-in PBE atom)."}, "check_against_measurements": "This reaction counts as unchecked, as the check had too few cases like it. On 30 measured transition metals' bond enthalpies (nearly all to F, Cl or methyl, and none of them to Zr or Hf), ωB97M-V is off by a mean of 18 kJ/mol (4.8%), and passes the marks that were set beforehand.", "check_of_the_search": "Of 139 random reactions that were searched again, with 2.5 times the effort and other random starts, 0 of 263 species and 2 of 32 saddles came out over 4 kJ/mol lower. The largest fall in a barrier was 41 kJ/mol (13%). The reaction enthalpies moved by a mean of 0.1 kJ/mol (0.04%). That leaves out 1 whose repeat hadn't ended.", "doubts": ["Some of these results are doubtful; see the notes after them."], "products_less_reactants": {"enthalpy_at_298_K_kJ_per_mol": {"ωB97M-V": 388.5, "PBE0-D3(BJ)": 386.4, "r²SCAN-D4": 380.7, "ωB97M(2)": 413.3, "CCSD(T)": 405.3}, "agreement": "The 5 values agree on its sign. They span 33 kJ/mol, or 8% of ωB97M-V's.", "its_parts_kJ_per_mol": {"ωB97M-V electronic energy": 398.9, "spin–orbit shift": -0.7, "PBE0-D3(BJ) zero-point energy": -11.0, "heating to 298 K": 1.2}, "PBE0-D3(BJ)_entropy_at_298_K_J_per_mol_K": 184, "ωB97M-V_Gibbs_energy_at_1_bar_kJ_per_mol": {"298 K": 333, "500 K": 295, "700 K": 256}, "D3(BJ)_dispersion's_part_of_PBE0's_value_kJ_per_mol": 9.1}, "the_broken_bond_in_PBE0-D3(BJ)": {"ligand": "NMe2", "distances_Å": {"Ta–N": 1.929}, "bond_order": 1.17, "relaxed_force_constant_N_per_m": 393, "ligand's_intrinsic_charge_e": -0.21, "ligand's_Bader_charge_e": -0.54, "electronic_energy_to_part_the_unrelaxed_fragments_kJ_per_mol": 407, "their_relaxation_afterwards_kJ_per_mol": {"the rest": -9, "the ligand": -4}}, "ceilings_on_the_rate": {"method": "A rough ceiling, as no path was searched: the equilibrium constant, times the rate at which the two products would rejoin if every collision of hard spheres 5 Å across did so, and at most kT/h. A barrier to rejoining, a change of spin or the need to line up makes the real rate lower, perhaps by powers of ten. It's the forward rate alone, in the high-pressure limit, so a small molecule at a reactor's pressure can be far slower, and a surface far faster. The rates aren't checked against measurements, and an error of 10 kJ/mol changes one 8-fold at 300 °C. The methods share their entropies, whose error can be tenfold too, and isn't in the spread.", "200 °C": {"log10_of_the_rate_per_s": {"ωB97M-V": -23.3, "PBE0-D3(BJ)": -23.1, "r²SCAN-D4": -22.4, "ωB97M(2)": -26.0, "CCSD(T)": -25.1}, "spread_across_methods_in_powers_of_ten": 3.6, "in_ωB97M-V": {"set_by": "the products' parting", "ΔH_kJ_per_mol": 387, "log10_of_the_prefactor_of_exp(−ΔH/RT)_per_s": 19.4}}, "300 °C": {"log10_of_the_rate_per_s": {"ωB97M-V": -15.8, "PBE0-D3(BJ)": -15.6, "r²SCAN-D4": -15.1, "ωB97M(2)": -18.1, "CCSD(T)": -17.3}, "spread_across_methods_in_powers_of_ten": 3.0, "in_ωB97M-V": {"set_by": "the products' parting", "ΔH_kJ_per_mol": 386, "log10_of_the_prefactor_of_exp(−ΔH/RT)_per_s": 19.3}}, "400 °C": {"log10_of_the_rate_per_s": {"ωB97M-V": -10.5, "PBE0-D3(BJ)": -10.4, "r²SCAN-D4": -9.9, "ωB97M(2)": -12.5, "CCSD(T)": -11.9}, "spread_across_methods_in_powers_of_ten": 2.5, "in_ωB97M-V": {"set_by": "the products' parting", "ΔH_kJ_per_mol": 384, "log10_of_the_prefactor_of_exp(−ΔH/RT)_per_s": 19.3}}}, "species": [{"species": "Ta(NMe2)2", "name": "bis(dimethylamido)tantalum", "formula": "C4H12N2Ta", "spin": "doublet", "⟨S²⟩_in_ωB97M-V": 0.756, "spins_tried": ["doublet", "quartet"], "electronic_energies_of_other_low_spins_over_this_one_kJ_per_mol": {"quartet": {"ωB97M-V": 39.0, "PBE0-D3(BJ)": 11.8, "r²SCAN-D4": 13.7, "ωB97M(2)": 28.6}}, "starts_relaxed": {"by the learned potential": 66, "by DFT, until clearly higher": 2}, "in_PBE0-D3(BJ)": {"bonds_to_the_centre": [{"ligand": "NMe2", "count": 2, "distances_Å": {"Ta–N": 1.929}, "bond_order": 1.17, "relaxed_force_constant_N_per_m": 393, "ligand's_intrinsic_charge_e": -0.21}], "angles_degrees": {"N–Ta–N": [133]}, "centre's_charge_e": {"intrinsic": 0.42, "Bader": 1.07}, "centre's_intrinsic_spin_population": 1.05, "dipole_moment_D": 0.96, "highest_filled_level_eV": -4.19, "orbital_gap_eV": 3.09, "zero_point_energy_kJ_per_mol": 426.9, "entropy_at_298_K_J_per_mol_K": 428, "strongest_harmonic_infrared_bands_[cm⁻¹,km/mol]": [[943, 143], [1313, 69], [2993, 204], [3026, 176], [3042, 77]], "atoms_Å": "Ta 0.000 0.000 0.000; C -1.917 2.374 -0.711; N -1.564 0.997 -0.531; C -2.633 0.056 -0.802; H -2.743 2.663 -0.049; H -2.230 2.575 -1.744; H -1.060 3.009 -0.484; H -3.486 0.207 -0.130; H -2.281 -0.979 -0.645; H -2.978 0.116 -1.840; C 2.564 -0.678 0.739; N 1.793 0.523 0.483; C 2.522 1.747 0.636; H 1.936 -1.575 0.594; H 3.410 -0.774 0.049; H 2.935 -0.712 1.769; H 3.375 1.792 -0.054; H 2.911 1.855 1.657; H 1.868 2.595 0.429"}}, {"species": "Ta(NMe2)", "name": "(dimethylamido)tantalum", "formula": "C2H6NTa", "spin": "triplet", "⟨S²⟩_in_ωB97M-V": 2.047, "spins_tried": ["singlet", "triplet", "quintet"], "electronic_energies_of_other_low_spins_over_this_one_kJ_per_mol": {"quintet": {"ωB97M-V": 49.2, "PBE0-D3(BJ)": 12.9, "r²SCAN-D4": 15.9, "ωB97M(2)": 35.4}, "broken-symmetry singlet (a mixture of spins, with ⟨S²⟩ = 1.04 in ωB97M-V)": {"ωB97M-V": 31.6, "PBE0-D3(BJ)": 30.2, "r²SCAN-D4": 24.0, "ωB97M(2)": 31.0}}, "starts_relaxed": {"by the learned potential": 42, "by DFT, until clearly higher": 3}, "in_PBE0-D3(BJ)": {"bonds_to_the_centre": [{"ligand": "NMe2", "count": 1, "distances_Å": {"Ta–N": 1.917}, "bond_order": 1.31, "relaxed_force_constant_N_per_m": 423, "ligand's_intrinsic_charge_e": -0.15}], "centre's_charge_e": {"intrinsic": 0.16, "Bader": 0.48}, "centre's_intrinsic_spin_population": 2.03, "dipole_moment_D": 1.47, "highest_filled_level_eV": -4.73, "orbital_gap_eV": 3.12, "zero_point_energy_kJ_per_mol": 213.1, "entropy_at_298_K_J_per_mol_K": 334, "strongest_harmonic_infrared_bands_[cm⁻¹,km/mol]": [[975, 63], [1194, 37], [3000, 131], [3055, 44], [3098, 58]], "atoms_Å": "Ta 0.000 0.000 0.000; C -0.062 1.697 2.439; N -0.794 1.137 1.324; C -2.189 1.522 1.308; H -0.491 1.372 3.395; H -0.082 2.793 2.413; H 0.982 1.376 2.409; H -2.297 2.610 1.234; H -2.700 1.189 2.219; H -2.695 1.072 0.451"}}, {"species": "NMe2", "name": "dimethylaminyl radical", "formula": "C2H6N", "smiles": "C[N]C", "spin": "doublet", "⟨S²⟩_in_ωB97M-V": 0.754}], "notes_on_the_results": {"doubts": ["The DFT code warned of Ta(NMe2) in CCSD(T) (reference not lowest), so that method's value is less sure."]}, "run_times": ["search over shapes, conformers and spins, with the learned potential OrbMol-v2, 3 runs (9 to 19 atoms): 11 to 169 s each on 4 vCPUs (AMD EPYC).", "PBE0-D3(BJ) relaxations and vibrations, in the DFT code (19 atoms): 1,162 s on 8 vCPUs (AMD EPYC).", "single points in four functionals, with PBE0's charges and bond orders, in the DFT code, 2 runs (19 atoms): 389 to 669 s each on 8 vCPUs (AMD EPYC).", "PBE0-D3(BJ) relaxations and vibrations, in the DFT code, 2 runs (9 to 10 atoms): 16 to 1,775 s each on 4 vCPUs (AMD EPYC).", "single points in four functionals, with PBE0's charges and bond orders, in the DFT code, 4 runs (9 to 10 atoms): 31 to 861 s each on 4 vCPUs (AMD EPYC).", "PBE0 single points without and with spin–orbit coupling, in the DFT code (19 atoms): 257 s on 8 vCPUs (AMD EPYC).", "CCSD(T) in a triple-zeta basis, and MP2 in a quadruple-zeta one, in the DFT code, in which at least one calculation stopped for want of memory (19 atoms): 617 s on 32 vCPUs (AMD EPYC).", "CCSD(T) in a triple-zeta basis, and MP2 in a quadruple-zeta one, in the DFT code (19 atoms): 2,475 s on 60 vCPUs (Intel Xeon).", "PBE0 single points without and with spin–orbit coupling, in the DFT code, 2 runs (9 to 10 atoms): 23 to 106 s each on 4 vCPUs (AMD EPYC).", "CCSD(T) in a triple-zeta basis, and MP2 in a quadruple-zeta one, in the DFT code, 2 runs (10 atoms): 539 to 575 s each on 16 vCPUs (AMD EPYC).", "CCSD(T) in a triple-zeta basis, and MP2 in a quadruple-zeta one, in the DFT code (9 atoms): 28 s on 8 vCPUs (AMD EPYC).", "PBE0-D3(BJ) single points of the two unrelaxed fragments, in the DFT code (10 atoms): 32 s on 4 vCPUs (AMD EPYC)."]}